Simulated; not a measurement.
{"formula": "Sm4O4Se3", "space_group": "Amm2", "property": "relaxed structure and formation energy", "method": {"name": "r²SCAN", "program": "our DFT code", "known_error": "On compounds of trivalent lanthanides with 4f in the core in our tests, it missed measured volumes by 1.5% and five formation enthalpies by 0.1 eV per atom on average. Its competing phases and elements may have used any of our builds. Put on one zero, their energies agreed within 0.13 meV per atom in nine of ten, but about one magnetic run in fifty ended in another state."}, "notes": ["A learned potential took the relaxation's first steps, and DFT finished it. No distortion of lower symmetry was looked for, except any that an order of spins or orbitals brings, so the crystal may be unstable against one.", "The hull is built from a list of measured and predicted phases of these elements, in the same method. Most of those were relaxed by a learned potential and then loosely by DFT, which in a few left the potential's cell as it was.", "A label such as Sm1 counts that element's sites, in the structure's order.", "Our list of phases has no other structure of this formula, so none was compared.", "Sm is calculated as trivalent, with its 4f electrons held in the core, so their moment and levels are left out. Its PAW file is pslibrary's, regenerated with an added f projector that was set by agreement with VASP.", "The gap in r²SCAN is typically 20 to 30% too narrow, by our tests."], "structure": {"cell": {"a": 8.408, "b": 3.945, "c": 12.737}, "sites": [["Sm", "2a", 0, 0, 0], ["Sm", "2b", 0.5, 0, 0.0168], ["Sm", "4c", 0.2369, 0, 0.6807], ["O", "2a", 0, 0, 0.5871], ["O", "2b", 0.5, 0, 0.6145], ["O", "4c", 0.2442, 0, 0.0854], ["Se", "2a", 0, 0, 0.3108], ["Se", "4c", 0.3531, 0, 0.3539]], "relaxed_in": "r²SCAN", "before_relaxation": {"source": "a measured one from the Crystallography Open Database", "space_group": "Amm2", "cell": {"a": 8.401, "b": 3.94, "c": 12.638}, "sites": [["Sm", "2a", 0, 0, 0], ["Sm", "2b", 0.5, 0, 0.0184], ["Sm", "4c", 0.2365, 0, 0.6827], ["O", "2a", 0, 0, 0.5868], ["O", "2b", 0.5, 0, 0.615], ["O", "4c", 0.2456, 0, 0.0874], ["Se", "2a", 0, 0, 0.3108], ["Se", "4c", 0.3545, 0, 0.3557]]}}, "values": {"formation_energy_eV_per_atom": -3.071, "energy_above_hull_meV_per_atom": 0, "band_gap_eV": 1.66, "gap_is_direct": true, "least_direct_gap_eV": 1.66, "density_g_per_cm3": 7.09, "volume_Å3_per_atom": 19.2, "magnetic_order_without_4f_moments": "none", "dimensions_of_bonding": 3, "is_polar": true, "nearest_neighbours_Å": {"Sm–O": 2.26, "Se–Se": 2.47}, "neighbours": {"Sm1": "4 O (2 at 2.26 and 2 at 2.32 Å) and 2 Se at 3.11 Å [5 more Se at 3.96 to 4.02 Å]", "Sm2 and Sm3": "4 O at 2.32 to 2.37 Å and 4 Se at 3.12 to 3.26 Å", "O1": "4 Sm (2 at 2.26 and 2 at 2.32 Å)", "O2": "4 Sm (2 at 2.33 and 2 at 2.37 Å)", "O3": "4 Sm at 2.32 Å", "Se1": "2 Se at 3.02 Å and 6 Sm (2 at 3.11 and 4 at 3.26 Å)", "Se2": "2 Se at 2.47 and 3.02 Å and 4 Sm at 3.12 Å"}, "shortest_distances_of_other_pairs_Å": {"Sm–Sm": 3.62}, "lowest_mixture_of_other_formulas": [{"formula": "Sm2O2Se", "space_group": "P-3m1", "share_of_atoms": 0.909, "formation_energy_eV_per_atom": -3.365, "structure_is_from": "the Materials Project"}, {"formula": "Se", "share_of_atoms": 0.091}], "energy_above_that_mixture_meV_per_atom": -12}, "measured": ["Measured at an unlisted temperature: a = 8.401 Å, b = 3.940 Å and c = 12.638 Å (Strobel et al., Inorganic Chemistry, 2008; COD 4305047). The relaxed volume is 1.0% larger. In the measured cell, the relaxed fractional coordinates put every atom within 0.02 Å of its measured place.", "The measured optical gap is about 1.9 eV, at an unstated temperature, by diffuse reflectance, taken here to be of the form with space group Amm2 (Strobel et al., Inorganic Chemistry, 2008). The calculation holds the 4f electrons of Sm in the core, and so leaves out their levels, which may set a measured gap.", "Measured on Sm4O4Se3 (phase not stated): density 7.08 g/cm³ (directly measured density).", "Measured on Sm4O4Se3 (phase not stated): density 7.22 g/cm³ (X-ray density).", "Measured: volume 19.02 Å³/atom (293 K, diffraction)."], "notes_on_the_results": {"notes": ["Through its 4 O and 2 Se, Sm1 shares edges with 8 Sm, and corners with 6 Sm (Sm–O/Se–Sm 130 to 141°). Through its 4 O and 4 Se, Sm2 shares faces with 2 Sm, edges with 6 Sm, and corners with 6 Sm. Through its 4 O and 4 Se, Sm3 shares faces with 3 Sm, edges with 6 Sm, and corners with 7 Sm.", "The formation energy is relative to rhombohedral Sm (with weak antiferromagnetic 5d moments in r²SCAN; another order or stacking of that metal may lie slightly lower), O₂ molecules and trigonal Se.", "The relaxed crystal is itself among the listed phases, one from the Materials Project, and the Materials Project or the COD lists a sample in its space group.", "Formation energies here have false steps from one lanthanide to the next. In our tests against measurement, and relative to La₂O₃, the sesquioxides in plain r²SCAN are bound too weakly by 0.4 eV for each Pr, 0.25 for Nd and 0.1 for Sm, and too strongly for Tb to Tm. The steps are smaller in alloys. The energy above the hull mostly cancels these steps. These calculations overstate the lanthanides' contraction. In our r²SCAN tests against measured cells, insulators' volumes were typically 2% too large with Pr or Nd and 1 to 2% too small with Dy to Tm, against 0.5% too large with Y, La or Lu. Sm's empty 4f level may really lie below the conduction band, and narrow the gap.", "No moments survive from a start with parallel spins.", "The band gap is direct, at the zone-boundary point k = (0.5, 0, 0). Here k is in the reciprocal axes of the conventional cell."]}, "run_times": {"relaxation_and_ground_state": ["Our DFT code, r²SCAN single point, 2 runs (11 atoms): 17 s (48 k-points, spin-polarised) and 23 s (240 k-points) on 4 vCPUs (AMD EPYC).", "Our DFT code, r²SCAN relaxation (11 atoms, 48 k-points, 6 steps): 19 s on 4 vCPUs (AMD EPYC).", "Our DFT code, r²SCAN single point with band energies, 2 runs (11 atoms, 48 k-points): 14 s (bands at 14 k-points) and 24 s (bands at 81 k-points) on 4 vCPUs (AMD EPYC).", "Together these used 6.5 vCPU-minutes."]}}